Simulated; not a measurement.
{"material": "ZrNi on SiGe(001)", "family": "metallic compounds on silicon and germanium", "design": {"semiconductor": "SiGe", "face": "(001)", "contact": "ZrNi"}, "name": "ZrNi on SiGe(001)", "semiconductor": "SiGe", "semiconductor_face": "(001)", "contact": "ZrNi", "contact_structure": "relaxed from COD 2310219", "contact_space_group": "Cmcm", "spin": "none, so any magnetic order is left out", "terminating_element": null, "segregated_element": null, "method": "Periodic cells of alternating semiconductor and contact, each with two interfaces and its own orientation of the contact, which takes the strain. The learned potential PET-MAD chose each cell's endings and arrangement. Our DFT code then relaxed all but the semiconductor's middle in r²SCAN (PAW, 480 eV). A barrier joins r²SCAN's Fermi level to the bulk's HSE06 band edges through the electrostatic potential in that middle, with spin–orbit coupling in the valence edge. It and the interface energy are means of the cell's two interfaces. The interface energy is against the bulk semiconductor and the strained contact, whose strain energy is the learned potential's, at the chemical potentials given, which are in the middle of any range that is left free, and against the pure element for any added atoms. That with no reservoir has each cell at the potentials that favour it least, of those that the two crystals allow. A relaxation has settled once its forces are under 0.12 eV/Å and the next step promises under 0.03 eV, or once they are under 0.35 eV/Å and two steps have gained under 0.03 eV.", "check_against_measurements": {"summary": "This method failed its comparison with measurements on such contacts. Against published barriers of 12 compound contacts on Si and Ge, half of them sputtered nitrides and most with one reading, it was 0.30 eV off (root mean square). The difference between two contacts was 0.36 eV off, which is worse than the 0.26 eV of predicting none, and had the right sign in only 7 of 18 pairs that differ by 0.2 eV or more. Three of the nitrides, including the worst miss, had an amorphous layer at the interface, which the calculation lacks, but it fails without them too. SiGe and interface energies are unchecked. So these values are this method's, and aren't known to be a real contact's.", "properties": {}}, "notes": ["every interface is clean and at 0 K; the search lets the outer 3 to 4 Å of each crystal mix, which for a reactive metal can take up most or all of the contact, as that may be only 11 Å thick", "the search is short and can miss the lowest arrangement, and the barriers have no image lowering or band bending", "the k-mesh is shifted to leave out the zone's centre, so states at a band's very edge aren't sampled; a negative barrier means that the Fermi level lies in the band, and its size is rough", "VASP supplied the band edges' small steps from the k-mesh to the true extrema, and the spin–orbit shift", "SiGe is an ordered crystal, which stands for the alloy with equal parts"], "caution": "Some of these results are doubtful; see the notes after them.", "electron_barrier_eV": 0.47, "hole_barrier_eV": 0.56, "hse06_band_gap_eV": 1.03, "interface_energy_J_per_m2": -0.16, "interface_energy_with_no_reservoir_J_per_m2": 0.15, "values_are": "means over the cells", "cells_without_a_result": 0, "barrier_standard_error_eV": 0.1, "barrier_standard_error_is": "from these cells' scatter", "chemical_potentials_against_the_elements_eV": {"Si": 0.01, "Ge": 0.01, "Zr": -0.46, "Ni": -0.46}, "cells": [{"contact_face": "(110)", "contact_strains_percent": [5.1, 3.0], "area_angstrom2": 92.2, "formula": "Ge54Ni34Si59Zr39", "electron_barrier_eV": 0.37, "hole_barrier_eV": 0.66, "interface_energy_J_per_m2": -0.39, "k_mesh": [6, 2, 1], "largest_force_eV_per_angstrom": 0.085, "relaxation_settled": true, "thickest_mixed_layer_angstrom": 4.3, "contact_atoms": 73, "contact_atoms_over_3.6_angstrom_from_the_semiconductors": 24, "structure_from_the_learned_potential": {"lattice_angstrom": [[3.921, 3.921, 0.0], [-11.762, 11.762, 0.0], [2.015, 1.175, 38.106]], "species": ["Zr", "Zr", "Zr", "Zr", "Ni", "Ni", "Si", "Ni", "Si", "Si", "Ni", "Si", "Ni", "Ni", "Ni", "Zr", "Si", "Ge", "Ge", "Ni", "Zr", "Zr", "Si", "Zr", "Zr", "Ge", "Ni", "Ge", "Zr", "Zr", "Ge", "Ge", "Zr", "Si", "Si", "Si", "Si", "Si", "Si", "Ge", "Ge", "Ge", "Ge", "Ge", "Ge", "Si", "Si", "Si", "Si", "Si", "Si", "Ge", "Ge", "Ge", "Ge", "Ge", "Ge", "Si", "Si", "Si", "Si", "Si", "Si", "Ge", "Ge", "Ge", "Ge", "Ge", "Ge", "Si", "Si", "Si", "Si", "Si", "Si", "Ge", "Ge", "Ge", "Ge", "Ge", "Ge", "Si", "Si", "Si", "Si", "Si", "Si", "Ge", "Ge", "Ge", "Ge", "Ge", "Ge", "Si", "Si", "Si", "Si", "Si", "Si", "Ge", "Ge", "Ge", "Ge", "Ge", "Ge", "Si", "Si", "Si", "Si", "Si", "Si", "Ge", "Ge", "Ge", "Ge", "Ge", "Ge", "Si", "Si", "Si", "Si", "Si", "Si", "Zr", "Ge", "Ge", "Ge", "Ge", "Ge", "Ge", "Zr", "Ni", "Zr", "Zr", "Zr", "Ni", "Zr", "Si", "Zr", "Si", "Si", "Si", "Ni", "Ni", "Si", "Ni", "Ni", "Ni", "Ni", "Ni", "Zr", "Zr", "Zr", "Zr", "Zr", "Zr", "Zr", "Zr", "Ni", "Ni", "Ni", "Ni", "Ni", "Ni", "Ni", "Ni", "Zr", "Zr", "Zr", "Zr", "Zr", "Zr", "Zr", "Zr", "Ni", "Ni", "Ni", "Ni", "Ni", "Ni", "Ni", "Ni", "Zr", "Zr", "Zr", "Zr"], "cartesian_positions_angstrom": [[-8.179, 13.643, -15.472], [0.793, 3.956, -15.398], [-4.996, 10.614, -15.014], [-2.28, 7.997, -14.731], [-7.032, 8.738, -15.116], [-1.781, 2.28, -15.075], [-0.112, 6.351, -14.292], [-5.504, 12.916, -13.805], [3.127, 4.247, -13.92], [-4.461, 6.176, -13.523], [-10.457, 11.258, -13.885], [1.521, 1.778, -13.76], [-2.809, 10.52, -13.376], [-4.684, 8.505, -13.343], [-3.716, 4.153, -12.644], [-7.997, 11.68, -13.044], [-1.952, 5.87, -12.74], [-0.708, 2.984, -13.129], [-7.015, 9.042, -12.876], [-8.486, 14.231, -12.431], [1.13, 4.952, -12.263], [-5.138, 11.103, -11.764], [-6.231, 13.894, -11.84], [-2.579, 8.438, -11.626], [0.562, 1.016, -11.372], [-3.83, 5.866, -10.767], [-7.862, 9.937, -10.812], [-0.388, 6.575, -10.699], [-5.816, 7.735, -10.793], [-1.735, 3.868, -10.662], [2.324, 3.192, -10.486], [-3.99, 9.777, -9.783], [-8.134, 12.484, -10.031], [-9.626, 9.752, -9.366], [-1.215, 1.59, -9.246], [-6.344, 9.94, -9.158], [-2.052, 6.038, -9.054], [-5.733, 5.798, -8.881], [1.252, 1.814, -8.75], [-1.878, 3.867, -7.785], [-5.946, 11.81, -7.682], [-5.931, 7.924, -7.677], [-9.747, 11.572, -7.631], [1.909, 3.895, -7.596], [-1.917, 7.814, -7.474], [-7.89, 7.834, -6.283], [-7.836, 11.778, -6.216], [0.125, 7.813, -6.263], [-3.967, 7.866, -6.243], [0.002, -0.048, -6.269], [-0.041, 3.961, -6.241], [-7.841, 9.802, -4.852], [-7.841, 13.722, -4.852], [-3.921, 5.881, -4.852], [-3.921, 9.802, -4.852], [0.0, 1.96, -4.852], [0.0, 5.881, -4.852], [-5.881, 5.881, -3.465], [-5.881, 9.802, -3.465], [1.96, 5.881, -3.465], [-1.96, 5.881, -3.465], [-9.802, 9.802, -3.465], [1.96, 1.96, -3.465], [-5.881, 7.841, -2.079], [-5.881, 11.762, -2.079], [-1.96, 3.921, -2.079], [-1.96, 7.841, -2.079], [-9.802, 11.762, -2.079], [1.96, 3.921, -2.079], [0.0, 7.841, -0.693], [-3.921, 7.841, -0.693], [0.0, 0.0, -0.693], [0.0, 3.921, -0.693], [-3.921, 11.762, -0.693], [-7.841, 11.762, -0.693], [-3.921, 5.881, 0.693], [-3.921, 9.802, 0.693], [0.0, 1.96, 0.693], [0.0, 5.881, 0.693], [-7.841, 9.802, 0.693], [-7.841, 13.722, 0.693], [1.96, 5.881, 2.079], [-1.96, 5.881, 2.079], [-9.802, 9.802, 2.079], [1.96, 1.96, 2.079], [-5.881, 5.881, 2.079], [-5.881, 9.802, 2.079], [-1.96, 3.921, 3.465], [-1.96, 7.841, 3.465], [-9.802, 11.762, 3.465], [1.96, 3.921, 3.465], [-5.881, 7.841, 3.465], [-5.881, 11.762, 3.465], [0.0, 0.0, 4.852], [0.0, 3.921, 4.852], [-3.921, 11.762, 4.852], [-7.841, 11.762, 4.852], [0.0, 7.841, 4.852], [-3.921, 7.841, 4.852], [0.013, 1.958, 6.251], [0.014, 5.861, 6.233], [-7.862, 9.81, 6.236], [-7.864, 13.729, 6.276], [-3.908, 5.88, 6.228], [-3.929, 9.802, 6.233], [-1.944, 5.821, 7.615], [-5.874, 5.875, 7.597], [1.971, 5.811, 7.63], [-5.898, 9.845, 7.611], [-9.804, 9.854, 7.653], [-9.828, 13.72, 7.711], [-1.847, 7.807, 8.925], [-1.966, 3.842, 9.004], [-5.874, 7.865, 8.953], [-5.904, 11.792, 9.009], [1.942, 3.908, 9.123], [-9.817, 11.769, 9.114], [-3.827, 7.743, 10.216], [0.012, 7.696, 10.482], [-7.838, 7.854, 10.401], [-0.15, 3.916, 10.636], [-7.815, 11.891, 10.508], [-11.706, 11.695, 10.666], [1.993, 5.754, 11.34], [-3.828, 5.73, 11.754], [-1.142, 5.985, 11.782], [-3.427, 9.588, 11.769], [1.21, 1.963, 11.786], [-7.444, 9.882, 11.732], [-7.137, 13.617, 12.08], [-5.621, 7.831, 12.18], [-3.681, 3.528, 13.12], [-5.239, 11.721, 12.887], [-0.279, 3.952, 13.422], [3.293, 3.843, 13.399], [-1.751, 9.41, 13.473], [-8.751, 11.529, 13.53], [1.659, 5.915, 14.115], [-2.687, 6.53, 14.069], [-4.227, 9.054, 14.106], [1.34, 1.875, 14.19], [-6.733, 9.244, 14.154], [-6.848, 13.528, 14.447], [-3.551, 11.102, 14.801], [-0.648, 8.345, 15.1], [-0.428, 2.084, 15.531], [-6.302, 11.202, 15.158], [-0.356, 6.029, 15.347], [-9.117, 14.045, 15.908], [-2.883, 8.787, 15.787], [-5.167, 6.91, 16.101], [-8.511, 9.336, 16.126], [-2.14, 3.912, 16.193], [-10.872, 11.686, 16.119], [-1.853, 7.034, 17.283], [-4.789, 10.059, 17.015], [-7.603, 12.461, 16.957], [1.309, 4.392, 16.589], [-3.8, 5.139, 17.855], [-6.767, 7.958, 17.803], [-9.545, 10.831, 18.027], [-0.9, 2.227, 17.897], [0.466, 6.446, 18.161], [-2.418, 9.397, 18.386], [-5.339, 12.128, 18.479], [-8.38, 15.202, 18.24], [-1.52, 4.446, 19.287], [-4.469, 7.406, 19.188], [-7.291, 10.08, 19.152], [-10.319, 13.416, 18.698], [-0.738, 7.932, 20.162], [-3.901, 10.781, 20.164], [-6.912, 13.596, 19.838], [1.68, 5.016, 19.876], [-2.83, 5.991, 20.919], [-5.873, 8.842, 20.91], [-8.945, 11.714, 20.383], [-0.116, 2.822, 20.616], [-2.449, 3.468, 21.62], [-5.44, 6.308, 21.295], [-8.526, 9.206, 21.34], [-11.548, 12.022, 20.655], [-0.726, 5.864, 22.704], [-3.35, 8.212, 22.15], [-6.818, 11.38, 22.065], [-9.458, 13.902, 21.738]]}, "structure_relaxed_in_r2scan": {"lattice_angstrom": [[3.921, 3.921, 0.0], [-11.762, 11.762, 0.0], [2.139, 1.238, 38.042]], "species": ["Zr", "Zr", "Zr", "Zr", "Ni", "Ni", "Si", "Ni", "Si", "Si", "Ni", "Si", "Ni", "Ni", "Ni", "Zr", "Si", "Ge", "Ge", "Ni", "Zr", "Zr", "Si", "Zr", "Zr", "Ge", "Ni", "Ge", "Zr", "Zr", "Ge", "Ge", "Zr", "Si", "Si", "Si", "Si", "Si", "Si", "Ge", "Ge", "Ge", "Ge", "Ge", "Ge", "Si", "Si", "Si", "Si", "Si", "Si", "Ge", "Ge", "Ge", "Ge", "Ge", "Ge", "Si", "Si", "Si", "Si", "Si", "Si", "Ge", "Ge", "Ge", "Ge", "Ge", "Ge", "Si", "Si", "Si", "Si", "Si", "Si", "Ge", "Ge", "Ge", "Ge", "Ge", "Ge", "Si", "Si", "Si", "Si", "Si", "Si", "Ge", "Ge", "Ge", "Ge", "Ge", "Ge", "Si", "Si", "Si", "Si", "Si", "Si", "Ge", "Ge", "Ge", "Ge", "Ge", "Ge", "Si", "Si", "Si", "Si", "Si", "Si", "Ge", "Ge", "Ge", "Ge", "Ge", "Ge", "Si", "Si", "Si", "Si", "Si", "Si", "Zr", "Ge", "Ge", "Ge", "Ge", "Ge", "Ge", "Zr", "Ni", "Zr", "Zr", "Zr", "Ni", "Zr", "Si", "Zr", "Si", "Si", "Si", "Ni", "Ni", "Si", "Ni", "Ni", "Ni", "Ni", "Ni", "Zr", "Zr", "Zr", "Zr", "Zr", "Zr", "Zr", "Zr", "Ni", "Ni", "Ni", "Ni", "Ni", "Ni", "Ni", "Ni", "Zr", "Zr", "Zr", "Zr", "Zr", "Zr", "Zr", "Zr", "Ni", "Ni", "Ni", "Ni", "Ni", "Ni", "Ni", "Ni", "Zr", "Zr", "Zr", "Zr"], "cartesian_positions_angstrom": [[-8.239, 13.658, -15.454], [0.766, 3.969, -15.375], [-5.079, 10.603, -14.956], [-2.298, 8.006, -14.747], [-7.07, 8.725, -15.06], [-1.78, 2.285, -15.112], [-0.137, 6.366, -14.294], [-5.47, 12.942, -13.702], [3.095, 4.297, -13.873], [-4.477, 6.206, -13.56], [-10.506, 11.241, -13.878], [1.447, 1.757, -13.736], [-2.817, 10.58, -13.389], [-4.702, 8.517, -13.331], [-3.628, 4.229, -12.649], [-8.015, 11.755, -13.03], [-1.895, 5.945, -12.694], [-0.765, 3.048, -13.14], [-7.0, 9.13, -12.831], [-8.614, 14.282, -12.385], [1.07, 5.033, -12.267], [-5.143, 11.169, -11.708], [-6.323, 13.975, -11.817], [-2.525, 8.527, -11.65], [0.482, 1.028, -11.34], [-3.741, 5.94, -10.785], [-7.842, 10.013, -10.778], [-0.351, 6.722, -10.656], [-5.787, 7.751, -10.809], [-1.628, 3.914, -10.639], [2.167, 3.297, -10.461], [-3.952, 9.806, -9.802], [-8.174, 12.586, -10.005], [-9.604, 9.778, -9.386], [-1.188, 1.638, -9.168], [-6.299, 9.962, -9.146], [-1.995, 6.027, -9.027], [-5.734, 5.782, -8.868], [1.221, 1.854, -8.703], [-1.89, 3.863, -7.753], [-5.913, 11.847, -7.686], [-5.894, 7.932, -7.697], [-9.755, 11.569, -7.65], [1.91, 3.928, -7.564], [-1.932, 7.806, -7.461], [-7.856, 7.832, -6.276], [-7.835, 11.774, -6.226], [0.108, 7.806, -6.247], [-3.963, 7.862, -6.228], [0.014, -0.05, -6.26], [-0.045, 3.96, -6.219], [-7.841, 9.802, -4.852], [-7.841, 13.722, -4.852], [-3.921, 5.881, -4.852], [-3.921, 9.802, -4.852], [0.0, 1.96, -4.852], [0.0, 5.881, -4.852], [-5.881, 5.881, -3.465], [-5.881, 9.802, -3.465], [1.96, 5.881, -3.465], [-1.96, 5.881, -3.465], [-9.802, 9.802, -3.465], [1.96, 1.96, -3.465], [-5.881, 7.841, -2.079], [-5.881, 11.762, -2.079], [-1.96, 3.921, -2.079], [-1.96, 7.841, -2.079], [-9.802, 11.762, -2.079], [1.96, 3.921, -2.079], [0.0, 7.841, -0.693], [-3.921, 7.841, -0.693], [0.0, 0.0, -0.693], [0.0, 3.921, -0.693], [-3.921, 11.762, -0.693], [-7.841, 11.762, -0.693], [-3.921, 5.881, 0.693], [-3.921, 9.802, 0.693], [0.0, 1.96, 0.693], [0.0, 5.881, 0.693], [-7.841, 9.802, 0.693], [-7.841, 13.722, 0.693], [1.96, 5.881, 2.079], [-1.96, 5.881, 2.079], [-9.802, 9.802, 2.079], [1.96, 1.96, 2.079], [-5.881, 5.881, 2.079], [-5.881, 9.802, 2.079], [-1.96, 3.921, 3.465], [-1.96, 7.841, 3.465], [-9.802, 11.762, 3.465], [1.96, 3.921, 3.465], [-5.881, 7.841, 3.465], [-5.881, 11.762, 3.465], [0.0, 0.0, 4.852], [0.0, 3.921, 4.852], [-3.921, 11.762, 4.852], [-7.841, 11.762, 4.852], [0.0, 7.841, 4.852], [-3.921, 7.841, 4.852], [-0.0, 1.956, 6.248], [0.014, 5.864, 6.232], [-7.879, 9.808, 6.238], [-7.864, 13.725, 6.281], [-3.918, 5.88, 6.219], [-3.946, 9.802, 6.232], [-1.953, 5.823, 7.589], [-5.885, 5.866, 7.58], [1.961, 5.803, 7.64], [-5.918, 9.854, 7.614], [-9.813, 9.833, 7.676], [-9.846, 13.694, 7.69], [-1.859, 7.8, 8.916], [-1.97, 3.859, 8.99], [-5.899, 7.858, 8.922], [-5.975, 11.778, 9.072], [1.909, 3.872, 9.118], [-9.868, 11.765, 9.122], [-3.857, 7.74, 10.173], [0.001, 7.688, 10.449], [-7.84, 7.791, 10.355], [-0.169, 3.881, 10.645], [-7.91, 11.941, 10.568], [-11.746, 11.669, 10.681], [1.96, 5.721, 11.287], [-3.872, 5.762, 11.662], [-1.14, 5.92, 11.715], [-3.495, 9.6, 11.695], [1.292, 1.94, 11.767], [-7.452, 9.861, 11.691], [-7.029, 13.657, 12.086], [-5.65, 7.836, 12.197], [-3.641, 3.504, 12.972], [-5.225, 11.715, 12.904], [-0.314, 3.893, 13.399], [3.362, 3.888, 13.402], [-1.812, 9.426, 13.376], [-8.664, 11.599, 13.501], [1.602, 5.883, 14.056], [-2.767, 6.47, 13.979], [-4.255, 9.106, 14.031], [1.346, 1.927, 14.197], [-6.813, 9.329, 14.04], [-6.808, 13.598, 14.512], [-3.488, 11.132, 14.826], [-0.7, 8.246, 14.914], [-0.509, 2.057, 15.47], [-6.32, 11.218, 15.194], [-0.4, 5.942, 15.286], [-9.103, 14.115, 15.907], [-2.948, 8.676, 15.713], [-5.094, 6.723, 16.124], [-8.506, 9.358, 16.096], [-2.245, 3.941, 16.124], [-10.849, 11.764, 16.138], [-1.734, 7.1, 17.244], [-4.743, 10.022, 16.974], [-7.581, 12.544, 17.006], [1.233, 4.401, 16.621], [-3.67, 5.198, 17.995], [-6.73, 7.956, 17.701], [-9.53, 10.822, 18.01], [-0.861, 2.232, 17.835], [0.559, 6.521, 18.236], [-2.395, 9.424, 18.387], [-5.304, 12.126, 18.405], [-8.354, 15.2, 18.237], [-1.409, 4.472, 19.191], [-4.442, 7.463, 19.144], [-7.229, 10.07, 19.12], [-10.29, 13.451, 18.743], [-0.696, 8.0, 20.149], [-3.874, 10.839, 20.137], [-6.841, 13.586, 19.834], [1.768, 5.06, 19.872], [-2.782, 6.024, 20.801], [-5.822, 8.898, 20.924], [-8.871, 11.75, 20.344], [-0.05, 2.837, 20.576], [-2.378, 3.536, 21.552], [-5.391, 6.36, 21.266], [-8.454, 9.268, 21.334], [-11.503, 12.02, 20.633], [-0.643, 5.928, 22.659], [-3.301, 8.268, 22.057], [-6.757, 11.379, 22.065], [-9.33, 13.964, 21.718]]}}, {"contact_face": "(010)", "contact_strains_percent": [2.3, -2.4], "area_angstrom2": 92.2, "formula": "Ge48Ni41Si55Zr51", "electron_barrier_eV": 0.58, "hole_barrier_eV": 0.46, "interface_energy_J_per_m2": 0.08, "rough_electron_barriers_at_the_semiconductors_upper_and_lower_faces_from_the_field_in_its_middle_eV": [0.45, 0.7], "depth_of_the_deepest_atom_whose_bonding_differs_from_the_bulks_angstrom": 4.4, "k_mesh": [4, 2, 1], "largest_force_eV_per_angstrom": 0.111, "relaxation_settled": true, "thickest_mixed_layer_angstrom": 3.3, "contact_atoms": 92, "contact_atoms_over_3.6_angstrom_from_the_semiconductors": 55, "structure_from_the_learned_potential": {"lattice_angstrom": [[-7.841, 0.0, 0.0], [-3.921, -11.762, 0.0], [2.172, -2.488, 40.118]], "species": ["Zr", "Zr", "Zr", "Zr", "Zr", "Zr", "Zr", "Ni", "Ni", "Ni", "Ni", "Ni", "Ni", "Ni", "Ni", "Ni", "Ni", "Ni", "Ni", "Ni", "Si", "Si", "Zr", "Zr", "Zr", "Zr", "Zr", "Zr", "Si", "Si", "Si", "Si", "Si", "Zr", "Ge", "Ge", "Ge", "Ge", "Ge", "Ge", "Si", "Si", "Si", "Si", "Si", "Si", "Ge", "Ge", "Ge", "Ge", "Ge", "Ge", "Si", "Si", "Si", "Si", "Si", "Si", "Ge", "Ge", "Ge", "Ge", "Ge", "Ge", "Si", "Si", "Si", "Si", "Si", "Si", "Ge", "Ge", "Ge", "Ge", "Ge", "Ge", "Si", "Si", "Si", "Si", "Si", "Si", "Ge", "Ge", "Ge", "Ge", "Ge", "Ge", "Si", "Si", "Si", "Si", "Si", "Si", "Ge", "Ge", "Ge", "Ge", "Ge", "Ge", "Si", "Si", "Si", "Si", "Si", "Si", "Ge", "Ge", "Ge", "Ge", "Ge", "Ge", "Si", "Si", "Si", "Si", "Si", "Si", "Zr", "Ge", "Si", "Ge", "Ge", "Ge", "Zr", "Zr", "Ge", "Si", "Si", "Zr", "Ge", "Zr", "Si", "Zr", "Si", "Zr", "Zr", "Zr", "Si", "Zr", "Zr", "Zr", "Zr", "Zr", "Zr", "Zr", "Ni", "Ni", "Ni", "Ni", "Ni", "Ni", "Ni", "Ni", "Ni", "Ni", "Ni", "Ni", "Ni", "Ni", "Zr", "Zr", "Zr", "Zr", "Zr", "Zr", "Zr", "Zr", "Zr", "Zr", "Zr", "Zr", "Zr", "Zr", "Ni", "Ni", "Ni", "Ni", "Ni", "Ni", "Ni", "Ni", "Ni", "Ni", "Ni", "Ni", "Ni", "Ni", "Zr", "Zr", "Zr", "Zr", "Zr", "Zr", "Zr"], "cartesian_positions_angstrom": [[-0.99, -1.885, -16.559], [-4.348, -8.638, -16.397], [-6.583, -5.361, -16.316], [-7.084, -10.411, -16.276], [-3.77, -3.708, -16.241], [-5.938, -0.385, -16.231], [-9.427, -7.0, -16.184], [-4.316, -11.098, -15.821], [-3.538, -1.232, -15.802], [-6.927, -7.871, -15.705], [-4.13, -6.207, -15.622], [-9.699, -9.628, -15.598], [-8.98, -4.322, -15.544], [-6.514, -2.873, -15.483], [-5.621, -9.454, -14.297], [-1.907, -0.354, -14.299], [-7.859, -6.102, -14.213], [-3.209, -8.036, -14.145], [-5.351, -4.622, -14.118], [-8.314, -11.26, -14.086], [-2.089, -2.69, -14.112], [-7.609, -1.35, -14.066], [-2.753, -5.342, -13.466], [-4.7, -2.007, -13.474], [-8.421, -8.739, -13.353], [-5.569, -7.094, -13.362], [-11.224, -10.535, -13.249], [-7.594, -3.876, -12.878], [-6.399, -10.627, -12.649], [-8.396, -6.438, -12.061], [-3.012, -7.902, -11.916], [-4.934, -4.249, -11.91], [-8.496, -11.514, -11.785], [-1.589, -1.261, -11.8], [-4.082, -2.086, -10.64], [-3.875, -9.985, -10.548], [-3.876, -5.981, -10.511], [-7.942, -9.511, -10.502], [-7.674, -2.713, -10.319], [-7.795, -5.285, -10.096], [-5.883, -9.775, -9.187], [-1.961, -2.014, -9.123], [-9.842, -9.781, -9.04], [-5.783, -5.916, -8.99], [-5.821, -2.027, -8.978], [-2.01, -5.793, -8.967], [-5.89, -11.746, -7.744], [-9.799, -11.755, -7.657], [-5.888, -7.903, -7.653], [-9.831, -7.825, -7.641], [-2.02, -3.874, -7.579], [-5.777, -3.962, -7.572], [-7.855, -7.841, -6.257], [-7.824, -3.917, -6.266], [-3.94, -7.84, -6.241], [-3.906, -3.913, -6.16], [-3.905, -0.005, -6.274], [-0.02, -0.004, -6.281], [-7.841, -5.881, -4.852], [-7.841, -1.96, -4.852], [-3.921, -5.881, -4.852], [-3.921, -1.96, -4.852], [-7.841, -9.802, -4.852], [-3.921, -9.802, -4.852], [-5.881, -9.802, -3.465], [-5.881, -5.881, -3.465], [-9.802, -9.802, -3.465], [-1.96, -5.881, -3.465], [-1.96, -1.96, -3.465], [-5.881, -1.96, -3.465], [-5.881, -7.841, -2.079], [-5.881, -3.921, -2.079], [-9.802, -7.841, -2.079], [-1.96, -3.921, -2.079], [-5.881, -11.762, -2.079], [-9.802, -11.762, -2.079], [-3.921, -11.762, -0.693], [-3.921, -7.841, -0.693], [-7.841, -11.762, -0.693], [-7.841, -7.841, -0.693], [-7.841, -3.921, -0.693], [-3.921, -3.921, -0.693], [-3.921, -9.802, 0.693], [-3.921, -5.881, 0.693], [-7.841, -9.802, 0.693], [-7.841, -5.881, 0.693], [-7.841, -1.96, 0.693], [-3.921, -1.96, 0.693], [-5.881, -1.96, 2.079], [-9.802, -9.802, 2.079], [-1.96, -1.96, 2.079], [-5.881, -9.802, 2.079], [-5.881, -5.881, 2.079], [-1.96, -5.881, 2.079], [-9.802, -11.762, 3.465], [-9.802, -7.841, 3.465], [-5.881, -11.762, 3.465], [-5.881, -7.841, 3.465], [-5.881, -3.921, 3.465], [-1.96, -3.921, 3.465], [-3.921, -3.921, 4.852], [-7.841, -11.762, 4.852], [-7.841, -3.921, 4.852], [-3.921, -11.762, 4.852], [-3.921, -7.841, 4.852], [-7.841, -7.841, 4.852], [-3.99, -1.952, 6.248], [-7.75, -9.82, 6.209], [-7.857, -1.944, 6.283], [-3.926, -9.819, 6.244], [-3.87, -5.868, 6.245], [-7.912, -5.889, 6.242], [-5.895, -1.147, 7.573], [-9.69, -10.554, 7.407], [-2.057, -1.985, 7.679], [-9.818, -6.013, 7.764], [-5.891, -5.91, 7.529], [-5.858, -9.872, 7.724], [-2.916, -8.494, 8.77], [-8.173, -7.946, 9.324], [-5.769, -7.784, 8.889], [-2.137, -3.99, 9.092], [-2.184, -0.057, 9.188], [-6.364, -4.29, 9.22], [-7.715, -1.877, 9.46], [-4.345, -2.165, 9.717], [-9.917, -11.197, 9.857], [-4.404, -8.064, 10.954], [-9.256, -6.365, 10.856], [-3.78, -5.375, 11.173], [-6.663, -9.218, 11.385], [-4.397, -10.887, 11.314], [-2.053, -1.575, 11.334], [-6.744, -6.489, 11.428], [-5.835, -3.763, 11.468], [-9.583, -8.857, 11.678], [-8.653, -3.876, 11.544], [-7.819, -11.583, 11.668], [-6.338, -1.473, 12.059], [-3.805, -2.748, 13.376], [-4.404, -7.836, 13.71], [-9.38, -6.157, 13.682], [-1.066, -1.125, 13.818], [-10.082, -11.124, 13.933], [-7.245, -9.513, 14.024], [-6.559, -4.482, 13.958], [-4.009, -5.274, 14.249], [-4.718, -10.364, 14.408], [-9.733, -8.633, 14.442], [-6.882, -6.984, 14.417], [-6.328, -1.918, 14.399], [-1.314, -3.658, 14.371], [-3.663, -0.3, 14.462], [-3.019, -6.981, 15.966], [-5.771, -8.652, 16.044], [-8.658, -10.342, 16.124], [-2.499, -1.994, 15.942], [-7.5, -0.279, 16.035], [-5.104, -3.576, 15.909], [-8.063, -5.33, 16.025], [-5.495, -6.134, 16.562], [-8.34, -7.803, 16.631], [-11.17, -9.479, 16.613], [-4.973, -1.119, 16.599], [-6.09, -11.232, 16.618], [-7.768, -2.8, 16.566], [-2.713, -4.489, 16.499], [-3.013, -6.971, 18.808], [-5.821, -8.671, 18.833], [-8.599, -10.343, 18.858], [-2.432, -1.969, 18.804], [-7.478, -0.252, 18.813], [-5.217, -3.635, 18.77], [-8.048, -5.305, 18.82], [-5.521, -6.15, 19.367], [-8.324, -7.818, 19.414], [-11.129, -9.487, 19.386], [-4.922, -1.107, 19.392], [-6.106, -11.207, 19.412], [-7.738, -2.772, 19.335], [-2.73, -4.482, 19.379], [-4.412, -7.824, 21.016], [-7.242, -9.527, 21.096], [-9.984, -11.164, 20.998], [-3.854, -2.827, 21.034], [-1.016, -1.096, 21.032], [-6.622, -4.457, 20.952], [-9.428, -6.142, 21.067], [-6.918, -7.0, 21.621], [-9.743, -8.639, 21.596], [-4.712, -10.339, 21.598], [-6.335, -1.918, 21.541], [-3.534, -0.314, 21.672], [-9.176, -3.612, 21.554], [-4.111, -5.334, 21.621]]}, "structure_relaxed_in_r2scan": {"lattice_angstrom": [[-7.841, 0.0, 0.0], [-3.921, -11.762, 0.0], [2.159, -2.497, 40.154]], "species": ["Zr", "Zr", "Zr", "Zr", "Zr", "Zr", "Zr", "Ni", "Ni", "Ni", "Ni", "Ni", "Ni", "Ni", "Ni", "Ni", "Ni", "Ni", "Ni", "Ni", "Si", "Si", "Zr", "Zr", "Zr", "Zr", "Zr", "Zr", "Si", "Si", "Si", "Si", "Si", "Zr", "Ge", "Ge", "Ge", "Ge", "Ge", "Ge", "Si", "Si", "Si", "Si", "Si", "Si", "Ge", "Ge", "Ge", "Ge", "Ge", "Ge", "Si", "Si", "Si", "Si", "Si", "Si", "Ge", "Ge", "Ge", "Ge", "Ge", "Ge", "Si", "Si", "Si", "Si", "Si", "Si", "Ge", "Ge", "Ge", "Ge", "Ge", "Ge", "Si", "Si", "Si", "Si", "Si", "Si", "Ge", "Ge", "Ge", "Ge", "Ge", "Ge", "Si", "Si", "Si", "Si", "Si", "Si", "Ge", "Ge", "Ge", "Ge", "Ge", "Ge", "Si", "Si", "Si", "Si", "Si", "Si", "Ge", "Ge", "Ge", "Ge", "Ge", "Ge", "Si", "Si", "Si", "Si", "Si", "Si", "Zr", "Ge", "Si", "Ge", "Ge", "Ge", "Zr", "Zr", "Ge", "Si", "Si", "Zr", "Ge", "Zr", "Si", "Zr", "Si", "Zr", "Zr", "Zr", "Si", "Zr", "Zr", "Zr", "Zr", "Zr", "Zr", "Zr", "Ni", "Ni", "Ni", "Ni", "Ni", "Ni", "Ni", "Ni", "Ni", "Ni", "Ni", "Ni", "Ni", "Ni", "Zr", "Zr", "Zr", "Zr", "Zr", "Zr", "Zr", "Zr", "Zr", "Zr", "Zr", "Zr", "Zr", "Zr", "Ni", "Ni", "Ni", "Ni", "Ni", "Ni", "Ni", "Ni", "Ni", "Ni", "Ni", "Ni", "Ni", "Ni", "Zr", "Zr", "Zr", "Zr", "Zr", "Zr", "Zr"], "cartesian_positions_angstrom": [[-0.973, -1.915, -16.513], [-4.356, -8.614, -16.388], [-6.589, -5.344, -16.274], [-7.108, -10.384, -16.298], [-3.78, -3.692, -16.25], [-5.939, -0.377, -16.214], [-9.424, -7.008, -16.177], [-4.319, -11.084, -15.846], [-3.511, -1.203, -15.808], [-6.914, -7.859, -15.724], [-4.135, -6.182, -15.643], [-9.71, -9.638, -15.606], [-9.033, -4.369, -15.578], [-6.487, -2.848, -15.533], [-5.651, -9.457, -14.281], [-1.862, -0.357, -14.345], [-7.91, -6.152, -14.198], [-3.176, -8.005, -14.156], [-5.275, -4.562, -14.093], [-8.228, -11.254, -14.088], [-2.116, -2.692, -14.117], [-7.608, -1.36, -14.036], [-2.759, -5.334, -13.453], [-4.683, -1.983, -13.48], [-8.394, -8.735, -13.357], [-5.548, -7.078, -13.483], [-11.197, -10.54, -13.245], [-7.609, -3.883, -12.927], [-6.357, -10.687, -12.643], [-8.506, -6.436, -12.026], [-2.984, -7.881, -11.922], [-4.979, -4.215, -11.872], [-8.526, -11.471, -11.802], [-1.666, -1.35, -11.834], [-4.134, -2.076, -10.661], [-3.812, -9.933, -10.549], [-3.878, -5.942, -10.504], [-7.893, -9.528, -10.503], [-7.737, -2.749, -10.299], [-7.798, -5.283, -10.091], [-5.849, -9.77, -9.178], [-1.988, -2.031, -9.095], [-9.799, -9.759, -9.029], [-5.794, -5.935, -8.97], [-5.865, -2.03, -8.991], [-2.005, -5.808, -8.942], [-5.879, -11.744, -7.747], [-9.801, -11.753, -7.662], [-5.89, -7.909, -7.634], [-9.829, -7.826, -7.614], [-2.023, -3.884, -7.56], [-5.778, -3.961, -7.578], [-7.852, -7.842, -6.245], [-7.819, -3.92, -6.259], [-3.939, -7.839, -6.232], [-3.912, -3.912, -6.151], [-3.906, -0.008, -6.281], [-0.015, -0.005, -6.279], [-7.841, -5.881, -4.852], [-7.841, -1.96, -4.852], [-3.921, -5.881, -4.852], [-3.921, -1.96, -4.852], [-7.841, -9.802, -4.852], [-3.921, -9.802, -4.852], [-5.881, -9.802, -3.465], [-5.881, -5.881, -3.465], [-9.802, -9.802, -3.465], [-1.96, -5.881, -3.465], [-1.96, -1.96, -3.465], [-5.881, -1.96, -3.465], [-5.881, -7.841, -2.079], [-5.881, -3.921, -2.079], [-9.802, -7.841, -2.079], [-1.96, -3.921, -2.079], [-5.881, -11.762, -2.079], [-9.802, -11.762, -2.079], [-3.921, -11.762, -0.693], [-3.921, -7.841, -0.693], [-7.841, -11.762, -0.693], [-7.841, -7.841, -0.693], [-7.841, -3.921, -0.693], [-3.921, -3.921, -0.693], [-3.921, -9.802, 0.693], [-3.921, -5.881, 0.693], [-7.841, -9.802, 0.693], [-7.841, -5.881, 0.693], [-7.841, -1.96, 0.693], [-3.921, -1.96, 0.693], [-5.881, -1.96, 2.079], [-9.802, -9.802, 2.079], [-1.96, -1.96, 2.079], [-5.881, -9.802, 2.079], [-5.881, -5.881, 2.079], [-1.96, -5.881, 2.079], [-9.802, -11.762, 3.465], [-9.802, -7.841, 3.465], [-5.881, -11.762, 3.465], [-5.881, -7.841, 3.465], [-5.881, -3.921, 3.465], [-1.96, -3.921, 3.465], [-3.921, -3.921, 4.852], [-7.841, -11.762, 4.852], [-7.841, -3.921, 4.852], [-3.921, -11.762, 4.852], [-3.921, -7.841, 4.852], [-7.841, -7.841, 4.852], [-3.948, -1.95, 6.227], [-7.775, -9.815, 6.202], [-7.868, -1.943, 6.293], [-3.934, -9.827, 6.256], [-3.879, -5.859, 6.232], [-7.914, -5.889, 6.258], [-5.87, -1.198, 7.52], [-9.701, -10.592, 7.398], [-2.074, -1.951, 7.719], [-9.844, -5.965, 7.755], [-5.876, -5.95, 7.558], [-5.892, -9.9, 7.715], [-2.858, -8.453, 8.736], [-8.122, -8.016, 9.378], [-5.742, -7.848, 8.905], [-2.163, -3.946, 9.103], [-2.157, -0.053, 9.234], [-6.375, -4.295, 9.219], [-7.662, -1.905, 9.467], [-4.373, -2.172, 9.745], [-9.906, -11.174, 9.849], [-4.4, -8.121, 10.938], [-9.243, -6.361, 10.842], [-3.791, -5.399, 11.152], [-6.6, -9.231, 11.434], [-4.354, -10.961, 11.348], [-2.064, -1.599, 11.326], [-6.756, -6.512, 11.455], [-5.853, -3.751, 11.466], [-9.618, -8.837, 11.67], [-8.653, -3.895, 11.52], [-7.837, -11.579, 11.662], [-6.325, -1.451, 12.053], [-3.808, -2.76, 13.354], [-4.382, -7.853, 13.691], [-9.392, -6.152, 13.663], [-1.075, -1.117, 13.811], [-10.085, -11.121, 13.935], [-7.263, -9.492, 14.036], [-6.572, -4.477, 13.938], [-4.027, -5.282, 14.284], [-4.746, -10.36, 14.448], [-9.731, -8.638, 14.486], [-6.88, -6.985, 14.418], [-6.3, -1.932, 14.408], [-1.315, -3.656, 14.393], [-3.662, -0.31, 14.464], [-3.019, -6.979, 15.994], [-5.796, -8.655, 16.086], [-8.655, -10.353, 16.136], [-2.471, -1.976, 15.987], [-7.51, -0.283, 16.047], [-5.147, -3.614, 15.972], [-8.051, -5.323, 16.029], [-5.492, -6.144, 16.55], [-8.345, -7.799, 16.63], [-11.168, -9.479, 16.615], [-4.955, -1.138, 16.58], [-6.101, -11.224, 16.615], [-7.767, -2.788, 16.556], [-2.709, -4.484, 16.488], [-3.008, -6.952, 18.818], [-5.807, -8.671, 18.848], [-8.596, -10.346, 18.863], [-2.424, -1.974, 18.822], [-7.471, -0.252, 18.831], [-5.211, -3.639, 18.798], [-8.042, -5.295, 18.826], [-5.527, -6.152, 19.371], [-8.323, -7.816, 19.427], [-11.122, -9.477, 19.395], [-4.927, -1.118, 19.41], [-6.101, -11.204, 19.422], [-7.729, -2.771, 19.366], [-2.718, -4.47, 19.403], [-4.404, -7.812, 21.033], [-7.252, -9.532, 21.109], [-9.988, -11.167, 21.022], [-3.833, -2.817, 21.063], [-1.013, -1.09, 21.049], [-6.628, -4.472, 20.978], [-9.406, -6.13, 21.079], [-6.905, -7.013, 21.633], [-9.748, -8.625, 21.609], [-4.722, -10.321, 21.618], [-6.326, -1.931, 21.59], [-3.537, -0.309, 21.689], [-9.172, -3.611, 21.591], [-4.1, -5.334, 21.634]]}}], "notes_on_the_results": {"notes": ["in all of its cells the two crystals have mixed, so the interface isn't abrupt: the barrier there is that of the mixed layer found, and not of the contact's own crystal and face, and the interface energy includes the heat of that reaction, as far as this thin cell and short search let it go", "the search could add or remove atoms at the chemical potentials given, as if from a reservoir, and the interface energy includes what that gained; had the two crystals been their only source, with pure elements left over, the same cells would give 0.15 J/m², or less if those elements reacted in turn"]}, "run_times": ["structure search with the learned potential PET-MAD, 2 runs (186 to 195 atoms): 802 to 915 s each on 16 vCPUs (AMD EPYC).", "r²SCAN relaxation in our DFT code, 2 runs (186 to 195 atoms): 307 to 394 s each on 16 vCPUs (Intel Xeon).", "r²SCAN single point in our DFT code (186 atoms): 658 s on 60 vCPUs (AMD EPYC).", "r²SCAN single point in our DFT code (195 atoms): 140 s on 60 vCPUs (AMD EPYC)."]}